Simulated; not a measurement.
{"formula": "MnPd5S", "space_group": "P4/mmm", "property": "surface energy and work function", "of": {"face": "(1 0 1)", "termination": "half a plane of Pd, with Pd at 0.73 Å and Pd at 0.98 Å beneath it as cut"}, "method": {"name": "r²SCAN on a slab", "program": "dft", "known_error": "In our r²SCAN tests on four faces of Fe and Ni, work functions were 0.25 to 1.0 eV too low, and Fe's mean surface energy matched measurement; other magnets' are untested."}, "notes": ["The slab was started in the crystal's magnetic order, and no other was tried at the face.", "The surface stress is rough: in our test on one face of a metal, it went from 0.8 to 1.9 N/m with the mesh and the thickness.", "The moments are sizes, for each element's outermost atoms, however deep those lie. Each is within a sphere whose radius is about 0.4 of its atom's shortest bond, so a change in that bond at the face changes the value by that alone.", "The cut leaves half of one plane on each side, and a face that ends in a whole plane can have very different values.", "The cut breaks 28.9 Pd–Pd (2.78 to 2.92 Å), 12.9 Mn–Pd (2.78 Å) and 6.4 Pd–S (2.45 Å) bonds per nm², for the two new faces together.", "The slab is bare and stoichiometric. A learned potential (PET-OMat) chose its cut and starting positions, from which r²SCAN relaxed it. A reconstruction may have been missed, and no other thickness was tried.", "The remaining notes are on the crystal's structure and ground state.", "r²SCAN can give a metal moments that are too large, or that the real one lacks, and can choose the wrong order."], "structure": {"cell": {"a": 3.936, "c": 6.856}, "sites": [["Mn", "1a", 0, 0, 0], ["Pd", "1c", 0.5, 0.5, 0], ["Pd", "4i", 0, 0.5, 0.2867], ["S", "1d", 0.5, 0.5, 0.5]], "relaxed_in": "r²SCAN", "starting_structure": "a calculated one, made by putting other elements into a structure from the Materials Project or the Crystallography Open Database and relaxing it with the learned potential PET-OMat", "slab": {"atoms": 42, "thickness_A": 10.2, "surface_cell": {"a": 3.94, "b": 15.81, "gamma": 90.0}}}, "values": {"surface_energy_J_per_m2": 1.39, "work_function_eV": 4.46, "tensile_surface_stress_averaged_over_directions_N_per_m": 0.7, "outer_atoms_move_out_from_slab_middle_A": {"Pd": -0.25}, "moment_within_spheres_of_topmost_atoms_μB": {"Mn": 4.27}, "their_moment_within_spheres_in_the_crystal_μB": {"Mn": 4.31}}, "ground_state": {"method": "r²SCAN", "program": "dft", "energy_above_hull_meV_per_atom": 0, "magnetic_order": "antiferromagnetic"}, "notes_on_the_results": {"notes": ["Another cut of this face gives 1.4 J/m², as the mean of its two sides."]}, "run_times": {"this_property": ["The learned potential PET-OMat, first guess at the structure, which DFT may not use (14 atoms): 9 s on 4 vCPUs (AMD EPYC).", "The learned potential PET-OMat, screening and relaxations of candidate slabs, 3 runs (at most 96 atoms): from 58 s (1 face) to 3.4 min (11 faces) on 16 vCPUs, summing to 5.7 min.", "r²SCAN relaxation in a fixed cell (28 atoms, 49 k-points, spin-polarised, cell with vacuum, 4 steps): 4.8 min on 4 vCPUs (Intel Xeon Platinum 8259CL).", "r²SCAN relaxation in a fixed cell, 4 runs (42 atoms, 30 k-points, spin-polarised, cell with vacuum): from 2.6 min to 4.5 min (both of those: 5 steps) on 16 vCPUs (Intel Xeon), summing to 15 min.", "r²SCAN single point, 2 runs (28 atoms, spin-polarised): 83 s (500 k-points) and 6.1 min (100 k-points, cell with vacuum) on 4 vCPUs.", "r²SCAN single point, 6 runs (spin-polarised): from 42 s (14 atoms, 952 k-points) to 6.3 min (42 atoms, 56 k-points, cell with vacuum) on 16 vCPUs (Intel Xeon), summing to 20 min.", "Together these used 12 vCPU-hours.", "These runs were for 5 cuts of its faces together."]}}